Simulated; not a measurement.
{"series": "Scattering at Pt2Al3(01-12), with about 8 annealed adsorbed atoms on each nm²", "what_changes": "the element", "about": "These values are gathered from the members' own records, and the series may have further members that aren't given here. A pair of members is compared in the methods that have both. The methods disagree on it if two put it in opposite orders, each by more than any stated margin, and it's otherwise too close to tell if one is within that margin. Signs are counted likewise. A percentage is null where the mean size is within the margin. Agreement between methods doesn't show that they're right.", "quantities": [{"quantity": "drift_lost", "methods_and_checks": ["Plane-wave PAW DFT in the DFT code gave the probabilities with which the face reflects each Bloch state at the Fermi level of a half-infinite crystal into each other one. Boltzmann's equation then gave what that costs a current along the face, with the crystal's own band velocities and one mean free path for all states. Nothing is fitted. Structures were relaxed in r²SCAN (with rVV10 under a sheet), in cells about 1 nm wide, but for steps and ordered layers. A learned potential first relaxed any defects and roughness, and annealed or melted any cover that was laid at random, which may have ordered. All methods share those structures. Faces and their endings were chosen by their geometry, and not by their energies. drift_lost is 0 for a face that keeps every electron's velocity along it, and 1 for a diffuse one, and it passes 1 where electrons are turned back. One minus it is the specularity that gives a thick film the same resistivity under Fuchs' boundary condition on this crystal's own Fermi surface. That isn't the one that the free-electron formula would fit, nor the share that keeps its wavevector. The added resistivity times the thickness is for one such face on a film that is much thicker than the mean free path, and doesn't depend on that path. Both are means over the current's directions in the face, unless one is named. A point defect's cross-section is the rise in drift_lost over the flat bare face's, times the area for each defect. The atoms are frozen. Left out are roughness on scales beyond the cell, any conduction by surface states or by a covering layer itself, collisions while an electron lingers at the face, and a thin film's own quantised bands. This method missed its lab check. The main method differed from 14 measured rises in resistivity of thin single-crystal films, of 6 elemental metals, by a factor of 1.8 on average (all too low), with a guessed roughness or cover and the other face diffuse. In the one magnet it was over fourfold too low. It differed from 12 measured effects of covering or roughening a face by a factor of 2.0 on average, and on differences between one metal's covers did hardly better than predicting none. Nearly all of those measurements are from one laboratory. No compound has a firm check. Earlier calculations of scattering at faces missed too. For adsorbates in eight small cells, a cutoff of 570 eV, a thicker slab and a denser self-consistent mesh each moved drift_lost by at most 1.5%, four times the summed k-points by at most 3% (but one bare face's by 7%), and a deeper and finer relaxation by at most 6%. Cells 1.5 times as wide moved it by at most 3% for four rough faces and by +13% for an oxidised one, and raised four lone adsorbates' cross-sections by 0 to 23%. A smearing of 0.2 eV can itself change a face's reflections. Quantum wave packets, in tight-binding models fitted to DFT, were run on wide unrelaxed films 4 to 10 nm thick, with a lifetime of 15 fs. Their rise over the bulk's resistivity was the following multiple of this model's for the same finite film: 1.07 to 1.4 for rough Cu(111) and Cu(100), 1.4 to 1.6 for rough Rh(111), 1.6 to 2.4 for rough Mo(100), 0.8 to 0.9 for flat Cu(111), 1.2 to 1.3 for flat Rh(111), and 1.6 to 1.9 for flat Mo(100). On flat Cu(100) they gave a rise of 2 to 4%, where this model gives under 0.5%."], "members": [{"member": "flat and bare", "r²SCAN": 0.518, "PBEsol": 0.516, "LAK": 0.524, "PBEsol+SOC": 0.544}, {"member": "about 8 O atoms on each nm², laid at random and annealed", "r²SCAN": 0.858, "PBEsol": 0.857, "LAK": 0.863, "PBEsol+SOC": 0.847}], "agreement": {"margin": 0.02, "all methods": {"on_each_member's_sign": {"agree": 2, "disagree": 0}, "on_each_pair's_order": {"agree": 1, "disagree": 0}}, "PBEsol against r²SCAN": {"on_each_member's_sign": {"agree": 2, "disagree": 0}, "on_each_pair's_order": {"agree": 1, "disagree": 0}, "mean_difference": -0.0015, "mean_absolute_difference_as_percent_of_the_mean_size": 0.2, "mean_absolute_difference_in_changes_between_members_as_percent_of_their_mean_size": 0.3}, "LAK against r²SCAN": {"on_each_member's_sign": {"agree": 2, "disagree": 0}, "on_each_pair's_order": {"agree": 1, "disagree": 0}, "mean_difference": 0.0055, "mean_absolute_difference_as_percent_of_the_mean_size": 0.8, "mean_absolute_difference_in_changes_between_members_as_percent_of_their_mean_size": 0.3}, "PBEsol+SOC against r²SCAN": {"on_each_member's_sign": {"agree": 2, "disagree": 0}, "on_each_pair's_order": {"agree": 1, "disagree": 0}, "mean_difference": 0.0075, "mean_absolute_difference_as_percent_of_the_mean_size": 2.7, "mean_absolute_difference_in_changes_between_members_as_percent_of_their_mean_size": 10.9}}}]}